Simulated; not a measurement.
{"material": "amorphous SiO₂/largely crystalline HfO₂ with an oxide layer of 50% Al and 50% W", "family": "dipole layers between amorphous silica and largely crystalline hafnia", "design": {"dopant": "Al", "codopant": "W", "share": 50}, "added_cations_1e14_per_cm2": {"Al": 3.63, "W": 3.63}, "method": "Learned potentials made this structure. NEP89 quenched the two films, and PET-MAD relaxed them, and then, with every mass set to 25 u, melted the middle of the stack at 5000 K, held it at 3200 K for 4.5 ps, cooled it to 1400 K in 9 ps and then to 100 K, and relaxed it. r²SCAN at 500 eV (PAW, Γ point, dipole correction) then relaxed it for up to 12 steps, towards 0.12 eV/Å. Atoms tagged 0 stayed where the potentials put them, and those tagged 2 moved as one body. The undoped stacks' and crystalline oxides' values were calculated beforehand in the DFT code, with the same PAW files. A threshold shift is the vacuum step of a blank, which is the same stack with a layer of HfO₂, less this stack's.", "check_against_measurements": "This method missed its check: for six elements, differences between mean shifts were 0.32 V off, where 0.25 was allowed and predicting no change gives 0.44. That supports a large change's direction, and not its size. The other quantities are unchecked. Measured with Al alone, in other stacks: +40 mV for each 10¹⁴/cm² (Suarez-Segovia et al., IEEE Electron Device Letters), and +0.12 V for 0.56 nm of its oxide (Zheng et al., IEEE Transactions on Electron Devices, 2022). No measured shift was compared for W.", "limits": "There is no silicon channel, gate metal or fixed charge, and the layer was put at the interface by hand. The potentials have no explicit long-range electrostatics. PET-MAD's energies favour large dipoles more than r²SCAN's do, so it probably exaggerates differences between layers. The slab's free faces can set its gap. The melt's height is fixed by an assumed volume for each oxide, which the added thickness mostly repeats.", "note": "This is one small glass. Its step scatters from glass to glass by 0.6 to 1.2 V, depending on the layer, so only the mean of many is a prediction. A state's shares are as the DFT code divides it among the atoms, and another division would give other shares.", "zero_of_the_shifts": "The blank only adds HfO₂ to HfO₂, which should shift nothing, yet its vacuum step lies 0.26 ± 0.05 V from that of the stack with no layer, for an unknown cause. So the zero of these shifts is unsure by about that much, and those from the blank were mostly more negative than the measured ones.", "threshold_shift_of_all_cells_V": {"mean": 0.095, "standard_error": 0.073, "cells": 124, "mean_from_the_stack_with_no_layer": 0.362}, "r2SCAN": {"vacuum_step_hafnia_less_silica_eV": -1.001, "slab_gap_eV": 3.243, "highest_filled_state_shares": {"Si": 0.0, "O": 0.95, "Hf": 0.03, "W": 0.01, "Al": 0.01}, "lowest_empty_state_shares": {"Si": 0.02, "O": 0.4, "Hf": 0.02, "W": 0.56, "Al": 0.0}, "threshold_shift_V": -0.372, "largest_force_left_eV_per_angstrom": 0.056, "dopants": {"Al": {"effective_coordination_number": 4.15, "oxygen_bond_angstrom": 1.779, "share_of_its_oxygens_on_Si": 0.25, "share_of_its_oxygens_on_Hf": 0.56}, "W": {"effective_coordination_number": 4.7, "oxygen_bond_angstrom": 1.841, "share_of_its_oxygens_on_Si": 0.28, "share_of_its_oxygens_on_Hf": 0.39}}, "Si_O_Si_bridges": 44, "oxygens_on_one_Si": 8, "O_O_bonds": 0}, "structure_from_the_learned_potentials": {"cell_angstrom": [10.5, 10.5, 29.0], "elements": "Si Si Si O Si O Si O O O O Si Si Si Si O O Si O Si Si O O Si O Si O O Si O O Si O Si O Si Si O Si Si Si O O O O O O O O Si O O O O Si O O O O O O O O O O O O O O O O O O Hf Hf O O O O O O O O O Hf O O O O O O O O Hf O O O Hf O Hf O O Hf O Hf Hf Hf O O O Hf O O Hf Hf O O Hf O O Hf Hf O O O Hf Hf O O Hf Hf O Hf O O O O Hf Hf O O Hf O O O W O O O Al O O O Al O O O O O W O O O W O Al W Al O O", "tags": "10111100011101110101110110100110100001000111000001010100100100000101011121111211211122212221211122121122112222222211222211212111121121211212122111111111111111111111111111", "positions_angstrom": [[2.855, 6.759, 11.2], [4.583, 10.281, 5.964], [5.716, 7.587, 10.975], [1.004, 10.312, 11.68], [9.196, 8.392, 14.125], [8.408, 3.932, 9.908], [7.96, 3.932, 8.35], [3.571, 0.845, 5.206], [2.392, 4.998, 7.468], [10.408, 0.011, 18.598], [5.8, 7.064, 9.446], [8.353, 6.615, 11.729], [2.43, 1.911, 5.723], [1.482, 9.081, 12.665], [4.15, 2.134, 10.407], [3.116, 0.973, 9.83], [4.439, 0.126, 7.567], [1.859, 3.926, 11.792], [9.932, 1.533, 7.222], [9.386, 3.915, 11.195], [10.07, 10.307, 10.712], [4.293, 7.295, 11.672], [4.771, 2.489, 8.744], [5.71, 0.006, 12.12], [5.217, 1.348, 11.303], [3.667, 1.329, 8.368], [3.057, 6.452, 9.619], [2.744, 3.464, 5.294], [8.448, 7.494, 6.52], [8.75, 7.835, 12.687], [6.927, 0.667, 12.936], [3.612, 7.319, 6.251], [2.356, 5.44, 11.971], [7.721, 10.218, 5.782], [0.664, 5.128, 5.602], [2.115, 6.365, 8.299], [6.062, 6.389, 7.989], [8.95, 2.578, 12.021], [2.249, 4.91, 5.843], [8.604, 1.15, 8.076], [9.87, 1.815, 5.618], [3.199, 3.188, 11.171], [10.339, 8.941, 9.906], [8.83, 6.876, 10.202], [9.361, 3.34, 5.281], [0.924, 1.578, 5.153], [7.606, 2.42, 7.891], [9.434, 7.773, 7.798], [8.337, 8.736, 5.48], [9.966, 7.521, 9.262], [4.711, 6.505, 7.129], [1.379, 3.378, 13.232], [7.852, 10.403, 7.395], [9.07, 10.422, 11.953], [9.651, 4.77, 6.024], [9.295, 4.494, 7.597], [0.669, 6.474, 9.031], [6.132, 10.405, 5.437], [3.072, 6.178, 5.194], [9.02, 5.193, 12.132], [4.128, 8.732, 5.664], [7.008, 7.414, 7.214], [8.808, 6.131, 5.69], [6.715, 4.896, 7.979], [2.352, 7.602, 7.26], [0.008, 9.32, 16.438], [8.712, 0.802, 5.039], [1.768, 7.88, 11.625], [2.51, 1.845, 7.35], [9.318, 0.79, 9.559], [6.747, 6.624, 11.771], [0.49, 3.841, 10.878], [8.647, 1.714, 23.888], [3.275, 7.234, 19.864], [8.701, 10.361, 19.715], [4.054, 4.852, 17.168], [8.556, 9.825, 14.656], [8.616, 3.464, 21.933], [5.095, 3.166, 18.657], [0.827, 1.812, 16.42], [0.962, 8.7, 23.961], [3.123, 1.671, 18.07], [4.598, 7.161, 18.394], [7.349, 4.032, 18.11], [4.771, 5.202, 22.418], [8.65, 8.706, 23.897], [8.614, 10.453, 21.941], [5.176, 0.076, 18.495], [5.891, 3.455, 22.121], [3.401, 1.706, 23.9], [8.619, 6.964, 21.932], [4.593, 1.639, 20.421], [0.646, 6.958, 22.132], [3.246, 3.23, 19.796], [7.046, 5.225, 20.187], [7.282, 8.726, 20.019], [3.402, 8.697, 23.888], [7.36, 6.955, 23.514], [1.974, 1.614, 20.176], [10.027, 5.21, 22.419], [7.431, 1.569, 19.606], [4.532, 8.845, 20.307], [7.355, 3.459, 23.514], [3.367, 6.935, 21.94], [6.085, 8.693, 18.418], [3.342, 0.085, 19.698], [10.027, 8.705, 22.43], [3.361, 10.459, 21.943], [3.362, 3.446, 21.934], [3.4, 5.193, 23.894], [10.027, 1.707, 22.426], [0.96, 1.708, 23.956], [0.957, 5.208, 23.952], [7.358, 10.457, 23.522], [4.216, 2.799, 16.729], [9.845, 8.507, 20.116], [0.639, 3.457, 22.135], [2.111, 10.453, 23.531], [6.211, 8.703, 23.945], [0.64, 10.455, 22.148], [8.502, 3.565, 19.813], [5.693, 5.318, 18.614], [6.206, 5.206, 23.943], [9.652, 5.191, 20.277], [8.647, 5.214, 23.884], [2.054, 5.482, 17.234], [0.651, 1.963, 18.532], [1.755, 3.85, 18.618], [4.681, 1.123, 15.593], [2.11, 6.949, 23.524], [8.425, 6.833, 19.742], [9.619, 6.86, 17.965], [4.77, 1.707, 22.423], [1.668, 6.55, 18.935], [6.208, 1.712, 23.947], [9.811, 1.85, 20.271], [7.914, 9.618, 17.796], [4.778, 8.701, 22.421], [0.517, 8.362, 18.255], [5.886, 10.456, 22.137], [7.02, 6.838, 18.178], [2.111, 3.453, 23.522], [5.892, 6.952, 22.123], [4.174, 5.212, 20.141], [8.519, 4.649, 15.837], [8.004, 3.1, 16.573], [2.176, 9.004, 19.313], [5.302, 9.011, 15.97], [2.729, 9.801, 16.228], [8.926, 10.142, 16.43], [4.702, 10.025, 13.27], [1.661, 7.436, 16.575], [9.537, 3.165, 18.057], [5.799, 1.584, 19.145], [2.526, 1.024, 14.235], [8.077, 2.422, 14.546], [6.016, 9.205, 11.161], [0.31, 8.714, 13.841], [0.525, 5.057, 16.178], [1.441, 2.239, 14.762], [2.708, 3.39, 15.53], [6.228, 2.956, 16.259], [10.362, 1.313, 14.002], [4.144, 10.006, 15.1], [2.563, 8.986, 13.93], [1.429, 8.791, 15.452], [8.651, 1.295, 13.302], [9.572, 6.02, 16.337], [9.093, 7.262, 15.223], [8.562, 1.348, 16.653]]}, "structure_after_r2SCAN": {"cell_angstrom": [10.5, 10.5, 29.0], "elements": "Si Si Si O Si O Si O O O O Si Si Si Si O O Si O Si Si O O Si O Si O O Si O O Si O Si O Si Si O Si Si Si O O O O O O O O Si O O O O Si O O O O O O O O O O O O O O O O O O Hf Hf O O O O O O O O O Hf O O O O O O O O Hf O O O Hf O Hf O O Hf O Hf Hf Hf O O O Hf O O Hf Hf O O Hf O O Hf Hf O O O Hf Hf O O Hf Hf O Hf O O O O Hf Hf O O Hf O O O W O O O Al O O O Al O O O O O W O O O W O Al W Al O O", "tags": "10111100011101110101110110100110100001000111000001010100100100000101011121111211211122212221211122121122112222222211222211212111121121211212122111111111111111111111111111", "positions_angstrom": [[2.915, 6.806, 11.154], [4.583, 10.281, 5.964], [5.779, 7.614, 10.957], [1.076, 10.39, 11.531], [9.268, 8.5, 13.976], [8.407, 3.947, 9.9], [7.96, 3.932, 8.35], [3.571, 0.845, 5.206], [2.392, 4.998, 7.468], [10.459, 0.184, 18.361], [5.822, 7.057, 9.442], [8.388, 6.604, 11.698], [2.43, 1.911, 5.723], [1.551, 9.165, 12.519], [4.17, 2.166, 10.378], [3.123, 0.996, 9.834], [4.439, 0.126, 7.567], [1.89, 4.01, 11.674], [9.932, 1.533, 7.222], [9.462, 3.945, 11.123], [10.115, 10.319, 10.64], [4.343, 7.351, 11.64], [4.771, 2.489, 8.744], [5.815, 0.046, 12.022], [5.253, 1.376, 11.241], [3.667, 1.329, 8.368], [3.096, 6.446, 9.586], [2.744, 3.464, 5.294], [8.448, 7.494, 6.52], [8.821, 7.867, 12.573], [7.022, 0.763, 12.799], [3.612, 7.319, 6.251], [2.403, 5.506, 11.951], [7.721, 10.218, 5.782], [0.664, 5.128, 5.602], [2.115, 6.365, 8.299], [6.062, 6.389, 7.989], [9.166, 2.541, 11.877], [2.249, 4.91, 5.843], [8.604, 1.15, 8.076], [9.87, 1.815, 5.618], [3.24, 3.261, 11.107], [10.352, 8.93, 9.875], [8.83, 6.84, 10.158], [9.361, 3.34, 5.281], [0.924, 1.578, 5.153], [7.606, 2.42, 7.891], [9.434, 7.773, 7.798], [8.337, 8.736, 5.48], [9.971, 7.51, 9.251], [4.711, 6.505, 7.129], [1.329, 3.424, 13.066], [7.852, 10.403, 7.395], [9.138, 10.388, 11.896], [9.651, 4.77, 6.024], [9.295, 4.494, 7.597], [0.681, 6.472, 9.032], [6.132, 10.405, 5.437], [3.072, 6.178, 5.194], [9.066, 5.186, 12.102], [4.128, 8.732, 5.664], [7.008, 7.414, 7.214], [8.808, 6.131, 5.69], [6.715, 4.896, 7.979], [2.352, 7.602, 7.26], [0.101, 9.464, 16.239], [8.712, 0.802, 5.039], [1.827, 7.945, 11.506], [2.51, 1.845, 7.35], [9.336, 0.793, 9.527], [6.783, 6.633, 11.771], [0.552, 3.969, 10.716], [8.728, 1.888, 23.632], [3.372, 7.406, 19.616], [8.755, 10.523, 19.472], [4.131, 4.994, 16.921], [8.625, 9.939, 14.499], [8.698, 3.639, 21.677], [5.212, 3.341, 18.413], [0.965, 1.928, 16.232], [1.044, 8.874, 23.705], [3.264, 1.847, 17.841], [4.671, 7.312, 18.132], [7.452, 4.217, 17.847], [4.853, 5.377, 22.162], [8.732, 8.881, 23.641], [8.696, 10.628, 21.685], [5.294, 0.248, 18.252], [5.973, 3.63, 21.865], [3.483, 1.881, 23.644], [8.701, 7.139, 21.676], [4.69, 1.812, 20.165], [0.728, 7.133, 21.876], [3.349, 3.402, 19.547], [7.122, 5.395, 19.931], [7.364, 8.886, 19.782], [3.484, 8.872, 23.632], [7.442, 7.13, 23.258], [2.07, 1.777, 19.921], [10.108, 5.385, 22.163], [7.524, 1.747, 19.366], [4.63, 9.016, 20.042], [7.437, 3.634, 23.258], [3.449, 7.11, 21.684], [6.153, 8.847, 18.167], [3.443, 0.258, 19.441], [10.108, 8.88, 22.175], [3.443, 10.634, 21.687], [3.444, 3.621, 21.678], [3.482, 5.368, 23.638], [10.109, 1.882, 22.17], [1.042, 1.883, 23.7], [1.039, 5.382, 23.696], [7.44, 10.632, 23.266], [4.351, 2.949, 16.485], [9.936, 8.672, 19.872], [0.721, 3.632, 21.879], [2.193, 10.628, 23.275], [6.293, 8.878, 23.689], [0.722, 10.63, 21.892], [8.589, 3.751, 19.568], [5.782, 5.49, 18.353], [6.288, 5.381, 23.687], [9.735, 5.361, 20.028], [8.729, 5.389, 23.629], [2.151, 5.636, 17.027], [0.723, 2.129, 18.326], [1.845, 4.006, 18.391], [4.795, 1.206, 15.42], [2.192, 7.124, 23.269], [8.5, 7.005, 19.498], [9.72, 6.986, 17.749], [4.852, 1.882, 22.168], [1.756, 6.713, 18.726], [6.29, 1.887, 23.691], [9.903, 2.048, 20.023], [7.995, 9.767, 17.574], [4.86, 8.876, 22.165], [0.605, 8.51, 18.054], [5.968, 10.631, 21.881], [7.11, 7.004, 17.926], [2.192, 3.628, 23.266], [5.974, 7.126, 21.867], [4.267, 5.384, 19.888], [8.659, 4.773, 15.572], [8.113, 3.256, 16.347], [2.276, 9.174, 19.058], [5.378, 9.099, 15.864], [2.796, 9.934, 16.063], [9.038, 10.302, 16.258], [4.827, 10.016, 13.162], [1.742, 7.566, 16.359], [9.637, 3.354, 17.804], [5.898, 1.754, 18.9], [2.664, 1.098, 14.003], [8.208, 2.537, 14.347], [6.122, 9.229, 11.078], [0.377, 8.815, 13.68], [0.652, 5.181, 15.948], [1.567, 2.298, 14.569], [2.858, 3.454, 15.236], [6.335, 3.119, 15.995], [10.478, 1.291, 13.897], [4.234, 10.096, 14.964], [2.641, 9.088, 13.768], [1.511, 8.925, 15.27], [8.771, 1.315, 13.192], [9.692, 6.131, 16.137], [9.165, 7.394, 15.087], [8.64, 1.497, 16.474]]}, "run_times": ["melt and quench of 2 cells with the learned potential PET-MAD, 64 runs (170 atoms): 2,884 to 5,459 s each on 4 vCPUs (AMD EPYC).", "r²SCAN relaxation, 127 runs (170 atoms): 126 to 1,342 s each on 16 vCPUs (AMD EPYC, Intel Xeon).", "HSE06 single point, 4 runs (170 atoms): 478 to 1,537 s each on 16 vCPUs (AMD EPYC, Intel Xeon)."]}